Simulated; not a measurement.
{"formula": "Sr2LaTaO6", "space_group": "P2_1/c", "property": "effective masses", "method": {"name": "r²SCAN without spin–orbit coupling or phonons, as the bare bands' conductivity masses, averaged over each edge's carriers at 300 K", "program": "The DFT code and BoltzTraP2 26.3.1", "known_error": "We have no test on bands as narrow as its holes', whose masses depend strongly on the functional, and whose real carriers often hop as small polarons, while in our tests the electrons' masses of 12 semiconductors were 8% off HSE06's."}, "notes": ["A carrier's mass is the harmonic mean over directions.", "The distance to the next band is the least at one k-point, among the states within 0.1 eV of the edge.", "Spin–orbit coupling on its heavy atoms can change the masses markedly.", "Coordinates of k are in the reciprocal axes of the conventional cell.", "The remaining notes are on the crystal's structure and ground state.", "In a wide-gap oxide of Ti, V, Nb, Ta, Mo or W, the gap in r²SCAN is typically 0 to 15% below the measured edge of absorption, by our tests."], "values": {"electron_mass_mₑ": 0.99, "electron_masses_by_direction_mₑ": {"along b": 0.81, "at 3° from [10−1]": 1.1, "at 23° from the normal to the bc plane": 1.2}, "electron_density_of_states_mass_mₑ": 0.94, "effective_density_of_conduction_states_at_300_K_per_cm3": 2.3e+19, "conduction_bottom_at": "Γ", "distance_to_the_next_conduction_band_eV": 0.12, "hole_mass_mₑ": 5.7, "hole_masses_by_direction_mₑ": {"at 23° from [101]": 3.8, "along b": 6.3, "at 12° from [10−1]": 10}, "hole_density_of_states_mass_mₑ": 12, "effective_density_of_valence_states_at_300_K_per_cm3": 1e+21, "valence_top_at": "zone-boundary point k = (0.5, 0, 0)", "distance_to_the_next_valence_band_eV": 0.0}, "structure": {"cell": {"a": 5.889, "b": 6.069, "c": 10.254, "beta": 124.73}, "sites": [["Sr", "4e", 0.2606, 0.0467, 0.7475], ["La", "2a", 0, 0, 0], ["Ta", "2d", 0.5, 0, 0.5], ["O", "4e", 0.1748, 0.0415, 0.2751], ["O", "4e", 0.2741, 0.6826, 0.048], ["O", "4e", 0.3829, 0.2286, 0.0601]], "relaxed_in": "r²SCAN", "starting_structure": "a calculated one from the Alexandria database"}, "ground_state": {"method": "r²SCAN", "program": "dft", "energy_above_hull_meV_per_atom": 5, "magnetic_order": "none"}, "run_times": {"this_property": ["r²SCAN single point with band energies, 6 runs (20 atoms, 36 k-points): from 8 s (bands at 35 k-points) to 24 s (bands at 320 k-points) on 16 vCPUs (AMD EPYC), summing to 1.8 min.", "BoltzTraP2, band interpolation and Boltzmann transport (20 atoms, 12 bands, 615 irreducible k-points): 32 s on 4 vCPUs (AMD EPYC).", "Together these used 31 vCPU-minutes."]}}